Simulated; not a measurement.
{"material": "amorphous InGaZnO₄", "defect": "interstitial Ag", "method": "These results are calculated by density functional theory, in the hybrid HSE06 unless a key names another functional. The film is modelled by 6 periodic cells, with no surface, which were chosen from 8 for a low energy and a wide gap. First the learned potential PET-MAD-S 1.6 quenched them from the melt at about 60 K/ps, with springs to keep hot anions from pairing. r²SCAN then aged each by keeping whichever of over 100 local disturbances lowered it, and r²SCAN+rVV10 relaxed it to zero stress. Plain r²SCAN then relaxed its atoms once more. Each site is a random hollow of a cell. The film only relaxes about the defect, and isn't melted or annealed with it, so an impurity that was there during growth may be bonded otherwise. The search can move the defect by a bond or more, and to another place at each charge. Our plane-wave PAW DFT code relaxed each charge at fixed volume and spin, first in r²SCAN (500 eV) from distorted starts and from the neighbouring charges' structures, and then in HSE06 (450 eV) from the best of those, at the k-point (¼, ¼, ¼), with Γ too for the band edges. Spin–orbit coupling and zero-point motion are left out. Charged cells have Kumagai and Oba's correction, and vertical levels that of Gake et al., both in our own code, with the film's dielectric constants from perturbation theory in r²SCAN, at Γ in one to three of its cells.", "known_error": "In our tests, mostly on vacancies, H and main-group guests in oxides and nitrides, a site's thermodynamic level in HSE06 moved by 0.05 eV in VASP at the same structures (root mean square), by 0.2 in a cell four times as large, and by 0.2 with 60% more starts, which moved a mean of six sites by 0.1. Most hardly moved, and a few by 1 eV or more. Those starts moved HSE06's vertical levels by 0.4 eV, and formation energies in both HSE06 and r²SCAN by 0.2, apart from two sites in Si₃N₄. Where we compared them, HSE06's gaps of such cells lay from about 1.5 eV under measured ones (SiO₂ and AlN) to about 1 over (Nb₂O₅), so whether a level near an edge is in a real film's gap isn't settled.", "check_against_measurements": "In HSE06, eleven vertical levels in amorphous oxides were 0.9 eV from measured absorption, photoemission and detrapping energies (root mean square), which misses our bar of 0.6, though an absorption also has the attraction that these leave out. The error in a change was 1.2 eV, against 2.1 for predicting none. HSE06's thermodynamic levels in two silicate glasses failed against redox potentials in melts: under 80% of pairs were in order, and changes were worse than predicting none. A melt compensates each charge and these cells don't, and the errors follow the defect's charge, by about 1 eV for each unit.", "definitions": "A level is the Fermi level at which two relaxed charges are equal in energy, whatever barrier lies between them. A vertical level keeps the atoms of its first charge, and has no attraction between electron and hole. Each method's edges are its own highest filled and lowest empty levels of the same cell with nothing added. They can be tail states, and they and the film's own traps can lie on the miscoordinated atoms that a fast quench leaves. U is the level at which a charge gains an electron less that at which it loses one. It is given only at sites where every carrier is on or beside the defect, and the spin on the Ag changes in both steps with no bond between anions made or broken, so its mean needn't be the difference of the mean levels. A carrier counts as spread if under about half of it lies in a sphere of 15 atoms' volume. So small a cell can't hold a shallow, hydrogen-like state. A state with no unpaired electron is spin-restricted. Each method has its own state of each charge, which is the lowest that it found, except that one with a spread carrier has to be 0.7 eV lower to count, and one with a carrier trapped elsewhere 0.5 eV. Charges that weren't tried can be lower, as the film itself can trap further carriers. A bond is any contact within 0.45 Å of the covalent radii's sum that no third atom bridges at over 80°. Formation energies have the Fermi level at the method's own valence edge, and exchange atoms with fcc Ag. They leave out what the glass itself gained, where undoing the defect shows a gain. If the Ag held all the change, its formal valence would be the charge. An atom's spin or share is that in its Voronoi cell.", "charges_tried": ["+3", "+2", "+1", "0", "−1"], "site": "2 of 6", "place_angstrom": [4.05, 9.65, 2.45], "the_host_cells_atoms_by_number_of_bonds_in_r2scan": {"Ga": {"4": 6, "5": 8, "6": 1}, "In": {"5": 10, "6": 5}, "O": {"3": 24, "4": 36}, "Zn": {"4": 9, "5": 6}}, "structure_before_relaxing_made_from_the_r2scan_host": {"lattice_angstrom": [[10.762, 0.066, 0.097], [0.063, 10.805, 0.177], [0.095, 0.18, 10.939]], "positions_angstrom": {"Ga1": [2.59, 1.94, 9.95], "Ga2": [9.46, 5.18, 1.3], "Ga3": [8.39, 5.13, 3.94], "Ga4": [1.26, 4.55, 8.1], "Ga5": [6.29, 9.72, 11.12], "Ga6": [4.01, 0.73, 1.12], "Ga7": [6.74, 2.55, 2.58], "Ga8": [10.68, 6.8, 5.81], "Ga9": [8.2, 8.57, 4.91], "Ga10": [0.87, 7.82, 10.65], "Ga11": [3.27, 10.95, 4.59], "Ga12": [10.82, 9.31, 8.26], "Ga13": [5.03, 8.96, 6.16], "Ga14": [10.84, 10.17, 5.41], "Ga15": [7.65, 3.0, 7.92], "In16": [9.28, 6.02, 9.02], "In17": [0.11, 2.49, 3.29], "In18": [4.53, 4.32, 8.61], "In19": [1.58, 4.73, 0.12], "In20": [3.79, 6.86, 1.08], "In21": [5.02, 1.25, 7.4], "In22": [2.47, 7.81, 7.76], "In23": [6.45, 4.66, 0.59], "In24": [7.12, 6.26, 6.6], "In25": [5.58, 7.35, 9.18], "In26": [9.94, 1.98, 0.24], "In27": [10.5, 1.49, 8.12], "In28": [7.66, 9.73, 8.04], "In29": [9.11, 10.71, 2.88], "In30": [1.54, -0.77, 1.87], "O31": [0.79, 1.58, 9.8], "O32": [6.65, 2.2, 6.33], "O33": [8.01, 4.81, 7.81], "O34": [10.56, 5.55, 7.14], "O35": [3.7, 5.92, 4.23], "O36": [1.93, 3.27, 3.97], "O37": [2.5, 5.78, 7.56], "O38": [8.74, 2.41, 9.47], "O39": [5.19, 3.3, 3.35], "O40": [0.21, 6.23, 1.0], "O41": [3.24, 0.99, 2.78], "O42": [0.17, 4.73, 9.59], "O43": [0.91, 6.65, 4.17], "O44": [9.47, 10.35, 9.03], "O45": [1.7, 10.01, 4.28], "O46": [2.45, 6.85, 10.43], "O47": [6.78, 5.02, 4.88], "O48": [5.78, 6.3, 1.88], "O49": [5.98, 2.78, 8.81], "O50": [10.55, 3.63, 1.44], "O51": [3.52, 1.16, 5.84], "O52": [9.92, 0.97, 4.46], "O53": [4.34, 8.73, 8.19], "O54": [4.11, 3.74, 6.53], "O55": [4.89, 8.53, 10.82], "O56": [5.25, 6.01, 7.52], "O57": [10.02, 9.07, 4.0], "O58": [6.51, 7.97, 5.59], "O59": [0.98, 3.03, 7.03], "O60": [4.65, 9.75, 4.46], "O61": [8.87, 6.41, 2.65], "O62": [7.66, 8.47, 0.38], "O63": [3.41, 2.37, 0.53], "O64": [7.3, 1.08, 3.52], "O65": [8.87, 6.82, 5.34], "O66": [8.54, 0.46, 0.73], "O67": [9.07, 2.29, 6.86], "O68": [7.85, 4.05, 2.41], "O69": [2.81, 10.54, 0.41], "O70": [7.53, 7.61, 8.38], "O71": [5.66, 10.69, 1.51], "O72": [9.84, 4.11, 4.41], "O73": [6.04, 10.35, 6.89], "O74": [6.3, 2.59, 0.79], "O75": [10.92, 0.94, 1.97], "O76": [0.5, 8.24, 6.59], "O77": [1.64, 9.1, 9.21], "O78": [10.29, 7.79, 9.43], "O79": [2.63, 3.78, 9.35], "O80": [3.59, 0.92, 8.82], "O81": [8.37, 5.52, 10.86], "O82": [0.57, 10.71, 7.01], "O83": [2.87, 4.91, 1.76], "O84": [3.44, 7.96, 5.93], "O85": [5.09, 5.59, 10.27], "O86": [6.61, 10.75, 9.64], "O87": [8.71, 9.92, 6.14], "O88": [10.83, 8.96, 1.07], "O89": [7.55, 9.1, 3.23], "O90": [2.63, 8.15, 2.28], "Zn91": [9.31, 9.74, 10.92], "Zn92": [3.38, 3.04, 2.48], "Zn93": [2.5, 2.79, 5.85], "Zn94": [7.36, 7.53, 2.01], "Zn95": [2.01, 5.19, 3.55], "Zn96": [7.1, 1.61, 10.35], "Zn97": [2.75, 7.88, 4.16], "Zn98": [6.07, 10.35, 3.41], "Zn99": [5.56, 3.35, 5.28], "Zn100": [5.35, 5.39, 3.52], "Zn101": [10.04, 3.86, 6.28], "Zn102": [10.63, 7.55, 2.73], "Zn103": [8.13, 1.13, 5.47], "Zn104": [3.49, 9.87, 9.66], "Zn105": [3.84, 5.79, 6.11], "Ag106": [4.05, 9.65, 2.45]}}, "gap_in_hse06_ev": 2.61, "gap_in_r2scan_ev": 1.39, "levels": [{"charges": "+3/+2", "above_valence_edge_in_hse06_ev": 0.51, "below_conduction_edge_in_hse06_ev": 2.11, "above_valence_edge_in_r2scan_ev": -0.25}, {"charges": "+2/+1", "above_valence_edge_in_hse06_ev": 0.83, "below_conduction_edge_in_hse06_ev": 1.78, "above_valence_edge_in_r2scan_ev": 0.16}, {"charges": "+1/0", "above_valence_edge_in_hse06_ev": null, "below_conduction_edge_in_hse06_ev": null, "notes_on_hse06": ["Here there is no value, as a carrier is spread over the cell at charge 0."]}, {"charges": "0/−1", "above_valence_edge_in_hse06_ev": null, "below_conduction_edge_in_hse06_ev": null, "notes_on_hse06": ["Here there is no value, as a carrier is spread over the cell at charge 0 and −1."]}], "vertical_levels": [{"from_charge": "+3", "to_charge": "+2", "above_valence_edge_in_hse06_ev": 1.97, "below_conduction_edge_in_hse06_ev": 0.64}, {"from_charge": "+2", "to_charge": "+3", "above_valence_edge_in_hse06_ev": -0.85, "below_conduction_edge_in_hse06_ev": 3.46, "notes_on_hse06": ["Here it lies within the valence band."]}, {"from_charge": "+2", "to_charge": "+1", "above_valence_edge_in_hse06_ev": 2.04, "below_conduction_edge_in_hse06_ev": 0.57}, {"from_charge": "+1", "to_charge": "+2", "above_valence_edge_in_hse06_ev": -0.25, "below_conduction_edge_in_hse06_ev": 2.87, "notes_on_hse06": ["Here it lies within the valence band."]}], "u_by_charge_in_hse06_ev": {"+2": 0.32}, "states_in_hse06": [{"charge": "+3", "unpaired_electrons": 0, "carriers": "on or beside the defect", "lowest_of_the_charges_tried_at_fermi_levels": "below 0.51 eV", "formation_energy_in_r2scan_ev": -0.18, "correction_included_in_hse06_ev": 1.74, "bonds_of_the_added_Ag": "O at 1.97, O at 2.00, O at 2.00, O at 2.07 Å", "other_minima": [{"uncorrected_energy_over_this_in_hse06_ev": 0.28, "unpaired_electrons": 0}, {"uncorrected_energy_over_this_in_hse06_ev": 0.42, "unpaired_electrons": 2, "carriers": "some trapped elsewhere in the film"}], "unpaired_electrons_tried_in_either_method": [0, 2], "starts": {"HSE06": 3, "r²SCAN": 36}, "largest_force_ev_per_angstrom": 0.015, "relaxed_positions_of_atoms_that_moved_over_0.15_angstrom": {"Ga2": [9.73, 5.29, 1.15], "Ga3": [8.22, 4.8, 3.69], "Ga5": [6.38, 9.57, 11.24], "Ga6": [4.25, 0.94, 1.02], "Ga7": [6.54, 2.27, 2.55], "Ga13": [4.87, 8.99, 6.4], "In19": [1.83, 4.68, 0.14], "In20": [3.72, 7.12, 1.13], "In21": [4.97, 1.36, 7.22], "In22": [2.64, 7.61, 8.08], "In23": [6.86, 4.0, 0.05], "In25": [5.75, 7.17, 9.25], "In26": [9.97, 2.13, 0.27], "In27": [10.75, 1.43, 8.01], "In29": [9.23, 10.86, 2.85], "In30": [1.7, -0.59, 1.73], "O35": [4.05, 6.0, 4.23], "O36": [1.88, 3.42, 3.97], "O38": [8.33, 2.89, 10.01], "O39": [5.02, 3.04, 3.35], "O40": [0.42, 6.35, 1.04], "O41": [3.24, 0.77, 2.67], "O48": [5.64, 6.5, 2.07], "O51": [3.46, 1.25, 5.7], "O53": [4.45, 8.65, 8.31], "O55": [5.12, 8.31, 10.85], "O57": [9.79, 9.1, 3.82], "O58": [6.26, 7.87, 5.72], "O60": [4.58, 9.7, 4.63], "O61": [8.92, 6.15, 2.63], "O62": [7.88, 8.57, 0.56], "O63": [3.08, 2.5, 0.67], "O64": [7.28, 0.86, 3.46], "O67": [9.04, 2.18, 7.19], "O68": [7.59, 3.74, 2.2], "O69": [3.02, 10.75, 0.24], "O71": [5.55, 10.41, 1.61], "O72": [9.58, 3.92, 4.51], "O74": [5.87, 2.12, 0.81], "O76": [0.24, 8.36, 6.42], "O80": [3.49, 1.09, 8.63], "O81": [8.4, 5.75, 10.94], "O82": [0.72, 10.68, 6.96], "O83": [3.04, 5.14, 1.82], "O84": [3.3, 7.93, 6.09], "O85": [5.42, 5.31, 10.25], "O86": [6.66, 10.59, 9.72], "O88": [11.0, 9.08, 1.01], "O89": [7.11, 8.49, 3.4], "O90": [2.62, 8.3, 2.38], "Zn91": [9.47, 9.8, 10.87], "Zn92": [3.1, 2.75, 2.62], "Zn94": [7.52, 7.06, 1.59], "Zn95": [2.09, 5.37, 3.53], "Zn96": [7.19, 1.34, 10.44], "Zn97": [2.47, 8.13, 4.35], "Zn98": [6.0, 10.18, 3.46], "Zn99": [5.59, 3.49, 5.23], "Zn100": [4.86, 4.86, 2.77], "Zn101": [9.82, 3.87, 6.42], "Zn104": [3.56, 10.05, 9.44], "Ag106": [5.66, 7.25, 3.91]}}, {"charge": "+2", "unpaired_electrons": 1, "carriers": "on or beside the defect", "lowest_of_the_charges_tried_at_fermi_levels": "above 0.51 eV and below 0.83 eV", "formation_energy_in_r2scan_ev": -0.42, "correction_included_in_hse06_ev": 1.03, "bonds_of_the_added_Ag": "O at 2.09, O at 2.10, O at 2.23, O at 2.53 Å", "atoms_with_most_spin": [{"atom": "Ag106", "spin": 0.43}, {"atom": "O90", "spin": 0.25, "from_the_added_atom_angstrom": 2.2, "bonds": "Zn at 2.00, Ag at 2.23, In at 2.24, In at 2.38 Å"}, {"atom": "O48", "spin": 0.14, "from_the_added_atom_angstrom": 2.1, "bonds": "Zn at 1.92, Zn at 1.99, Ag at 2.10, In at 2.17 Å"}, {"atom": "O60", "spin": 0.11, "from_the_added_atom_angstrom": 2.1, "bonds": "Ga at 1.85, Zn at 1.93, Ga at 2.00, Ag at 2.09 Å"}], "other_minima": [{"uncorrected_energy_over_this_in_hse06_ev": 0.19, "unpaired_electrons": 1}], "unpaired_electrons_tried_in_either_method": [1], "starts": {"HSE06": 2, "r²SCAN": 29}, "largest_force_ev_per_angstrom": 0.024, "relaxed_positions_of_atoms_that_moved_over_0.15_angstrom": {"Ga2": [9.32, 5.12, 1.29], "Ga13": [5.0, 9.0, 6.31], "In18": [4.33, 4.45, 8.58], "In20": [3.83, 6.69, 0.93], "In21": [4.89, 1.36, 7.28], "In23": [6.64, 4.03, -0.28], "In27": [10.78, 1.44, 8.0], "O32": [6.69, 2.22, 6.48], "O38": [8.43, 2.72, 9.85], "O48": [5.63, 6.61, 2.15], "O49": [5.97, 3.16, 8.95], "O51": [3.34, 1.1, 5.83], "O54": [4.16, 3.53, 6.62], "O60": [4.75, 9.89, 4.54], "O64": [7.4, 1.19, 3.55], "O66": [8.66, 0.36, 0.73], "O67": [9.1, 2.23, 7.12], "O74": [6.23, 2.38, 0.88], "O90": [3.0, 8.18, 2.38], "Zn96": [7.23, 1.32, 10.59], "Zn97": [2.36, 7.95, 4.26], "Zn98": [6.18, 10.57, 3.44], "Zn100": [5.32, 5.22, 3.42], "Zn101": [9.92, 3.88, 6.41], "Ag106": [4.96, 8.13, 3.44]}}, {"charge": "+1", "unpaired_electrons": 0, "carriers": "on or beside the defect", "lowest_of_the_charges_tried_at_fermi_levels": "above 0.83 eV", "formation_energy_in_r2scan_ev": -0.26, "correction_included_in_hse06_ev": 0.38, "bonds_of_the_added_Ag": "O at 2.24, O at 2.25, O at 2.53, Zn at 2.71 Å", "other_minima": [{"uncorrected_energy_over_this_in_hse06_ev": 0.06, "unpaired_electrons": 0}], "unpaired_electrons_tried_in_either_method": [0, 2], "starts": {"HSE06": 2, "r²SCAN": 17}, "largest_force_ev_per_angstrom": 0.018, "relaxed_positions_of_atoms_that_moved_over_0.15_angstrom": {"Ga2": [9.33, 5.11, 1.3], "Ga13": [5.02, 9.04, 6.29], "In18": [4.33, 4.45, 8.56], "In21": [4.88, 1.38, 7.27], "In23": [6.6, 4.05, -0.27], "In27": [10.77, 1.44, 8.0], "O35": [3.76, 5.72, 4.24], "O38": [8.43, 2.71, 9.84], "O48": [5.66, 6.48, 1.97], "O49": [5.97, 3.14, 8.94], "O51": [3.31, 1.1, 5.85], "O54": [4.16, 3.52, 6.62], "O60": [4.76, 9.92, 4.58], "O67": [9.1, 2.23, 7.12], "O73": [6.0, 10.45, 7.0], "O74": [6.23, 2.39, 0.88], "Zn96": [7.21, 1.33, 10.58], "Zn97": [2.39, 7.99, 4.2], "Zn98": [6.17, 10.48, 3.42], "Zn99": [5.65, 3.45, 5.35], "Zn100": [5.35, 5.19, 3.32], "Zn101": [9.93, 3.87, 6.41], "Zn105": [3.91, 5.93, 6.06], "Ag106": [5.03, 7.93, 3.56]}}, {"charge": "0", "unpaired_electrons": 1, "carriers": "some spread over the cell", "bonds_of_the_added_Ag": "O at 2.30, O at 2.46, O at 2.48, O at 2.49, Zn at 2.76, Zn at 2.88, In at 3.00 Å", "atoms_with_most_spin": [{"atom": "Ag106", "spin": 0.04}], "unpaired_electrons_tried_in_either_method": [1], "starts": {"HSE06": 3, "r²SCAN": 16}, "largest_force_ev_per_angstrom": 0.019, "relaxed_positions_of_atoms_that_moved_over_0.15_angstrom": {"O60": [4.74, 9.9, 4.57], "Zn97": [2.37, 8.02, 4.29], "Zn100": [5.35, 5.17, 3.41], "Ag106": [5.03, 7.84, 3.58]}}, {"charge": "−1", "unpaired_electrons": 0, "carriers": "some spread over the cell", "bonds_of_the_added_Ag": "O at 2.31, O at 2.47, O at 2.50, O at 2.52, Zn at 2.76, Zn at 2.87, In at 2.96 Å", "unpaired_electrons_tried_in_either_method": [0], "starts": {"HSE06": 2, "r²SCAN": 11}, "largest_force_ev_per_angstrom": 0.035, "relaxed_positions_of_atoms_that_moved_over_0.15_angstrom": {"O60": [4.74, 9.91, 4.57], "Zn97": [2.35, 8.03, 4.29], "Zn100": [5.36, 5.19, 3.4], "Ag106": [5.01, 7.85, 3.56]}}]}